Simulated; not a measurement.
{"formula": "Mn3Sn5Br16", "space_group": "Cm", "property": "Mössbauer parameters", "of": {"nucleus": "119Sn"}, "method": {"name": "r²SCAN+rVV10", "program": "dft", "known_error": "In our tests its isomer shifts missed 27 measured ones by 0.12 mm/s on average, and its splittings were typically a quarter off, and too large for tin(II)."}, "notes": ["The parameters are for atoms at rest. Velocities are for the γ ray of 23.87 keV. They are calculated without the U, on the structure and in the magnetic order that r²SCAN+U+rVV10 gave. The splitting has the sign of eQVzz, for the excited level's tabulated quadrupole moment Q of −132 mb (Stone, IAEA, INDC(NDS)-0833, 2021). A site's number counts its element's sites in the structure's order.", "The hyperfine field rests on the calculated magnetic order, leaves out its orbital and dipolar parts, and isn't given as a value. At Sb in Pd₂MnSb it was 15% too large (Phys. Rev. C 13, OSTI 7362589).", "The isomer shift is against CaSnO₃ or SnO₂, from the density at the nucleus by a straight line that is fitted to the measured shifts of 27 sites. How well it ranks similar crystals hasn't been tested.", "Spin–orbit coupling is left out, which can move the gradients at and beside Sn. In our tests it moved some heavy elements' by next to nothing, and Bi's in Bi₂Se₃ by over half.", "The gradients are those of the magnetic state, whose order, uneven filling of the orbitals or slight distortion can give a site a gradient or an asymmetry that the structure's symmetry forbids.", "Where the asymmetry is near 1, the signs and Vzz's axis say little.", "The remaining notes are on the crystal's structure and ground state.", "In our tests on five chlorides and bromides, the gap in r²SCAN with a U was up to 1.5 eV too narrow.", "r²SCAN+U+rVV10 can choose the wrong magnetic order, or give one to a crystal that really has none."], "caution": "The crystal's structure or ground state is in some doubt; see the notes after the results.", "values": {"sites": {"Sn1": {"isomer_shift_mm_per_s": 4.22, "quadrupole_splitting_mm_per_s": 0.32, "Vzz_1e21_V_per_m2": -3.81, "asymmetry": 0.17, "Vzz_axis": "at 51° to its shortest bond (to Br)", "contact_hyperfine_field_T": null}, "Sn2": {"isomer_shift_mm_per_s": 4.17, "quadrupole_splitting_mm_per_s": -0.15, "Vzz_1e21_V_per_m2": 1.61, "asymmetry": 0.86, "Vzz_axis": "along b", "contact_hyperfine_field_T": null}, "Sn3": {"isomer_shift_mm_per_s": 4.21, "quadrupole_splitting_mm_per_s": 0.21, "Vzz_1e21_V_per_m2": -2.42, "asymmetry": 0.54, "Vzz_axis": "at 42° to its shortest bond (to Br)", "contact_hyperfine_field_T": null}, "Sn4": {"isomer_shift_mm_per_s": 4.21, "quadrupole_splitting_mm_per_s": 0.18, "Vzz_1e21_V_per_m2": -2.0, "asymmetry": 0.82, "Vzz_axis": "at 37° to its shortest bond (to Br)", "contact_hyperfine_field_T": null}}, "mean_isomer_shift_mm_per_s": 4.2}, "structure": {"cell": {"a": 14.506, "b": 8.086, "c": 13.22, "beta": 90.88}, "sites": [["Mn", "2a", 0, 0, 0], ["Mn", "4b", 0.0802, 0.2537, 0.5117], ["Sn", "2a", 0.3259, 0, 0.5103], ["Sn", "2a", 0.4994, 0, 0.255], ["Sn", "2a", 0.8409, 0, 0.745], ["Sn", "4b", 0.2502, 0.2437, 0.0098], ["Br", "2a", 0.0094, 0, 0.6217], ["Br", "2a", 0.1498, 0, 0.8803], ["Br", "2a", 0.1517, 0, 0.3973], ["Br", "2a", 0.3165, 0, 0.1676], ["Br", "2a", 0.5089, 0, 0.627], ["Br", "2a", 0.6594, 0, 0.4024], ["Br", "2a", 0.6723, 0, 0.878], ["Br", "2a", 0.8524, 0, 0.1272], ["Br", "4b", 0.0803, 0.2334, 0.1176], ["Br", "4b", 0.2314, 0.2386, 0.6324], ["Br", "4b", 0.4257, 0.2611, 0.8804], ["Br", "4b", 0.4324, 0.257, 0.3869]], "relaxed_in": "r²SCAN+U+rVV10 (U = 1.7 eV on Mn)", "starting_structure": "a calculated one from the Alexandria database"}, "ground_state": {"method": "r²SCAN+U+rVV10", "program": "dft", "energy_above_hull_meV_per_atom": 49, "magnetic_order": "ferrimagnetic", "kind_of_order_is_decided_in_this_method": false}, "notes_on_the_results": {"notes": ["At Sn1 the calculation gives a contact hyperfine field of +6.4 T, counted as positive along the crystal's net spin moment.", "At Sn2 the calculation gives a contact hyperfine field of −2.1 T, counted as positive along the crystal's net spin moment.", "At Sn3 the calculation gives a contact hyperfine field of +4.3 T, counted as positive along the crystal's net spin moment.", "At Sn4 the calculation gives a contact hyperfine field of −2.9 T, counted as positive along the crystal's net spin moment.", "By Löwdin's projections, Sn1's valence shell holds 1.97 s and 1.46 p electrons, of which the p orbital along the axis of Vzz holds 0.53 electrons, and the two across it 0.46 each on average; Sn3's valence shell holds 1.96 s and 1.44 p electrons, of which the p orbital along the axis of Vzz holds 0.50 electrons, and the two across it 0.47 each on average; Sn4's valence shell holds 1.97 s and 1.47 p electrons, of which the p orbital along the axis of Vzz holds 0.51 electrons, and the two across it 0.48 each on average. These counts move charge from anions to cations, so they compare only between sites with like neighbours, and to about 0.03 electron. In our tests an imbalance of under 0.2 electron followed the gradient poorly. In a few test crystals an s electron was worth about +3.6 mm/s of shift, and a p electron −0.4.", "The remaining notes are on the crystal's structure and ground state.", "The magnetic order is undecided, since the lowest states are too close to rank with confidence."]}, "run_times": {"this_property": ["r²SCAN+rVV10 single point, 2 runs (24 atoms, spin-polarised): 27 s (18 k-points) and 65 s (64 k-points) on 16 vCPUs (Intel Xeon).", "r²SCAN+rVV10 single point with electric field gradients (24 atoms, 64 k-points, spin-polarised): 3.3 min on 16 vCPUs (Intel Xeon).", "r²SCAN+rVV10 single point (24 atoms, 64 k-points, spin-polarised): 3.7 min on 16 vCPUs (Intel Xeon).", "Together these used 2.3 vCPU-hours."]}}